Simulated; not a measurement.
{"material": "HfO2 with Ce on 12.5% of the cation sites, with the dopants filling adjacent cation planes in turn, normal to the polar phase's c axis, stress-free", "series": ["HfO2 with 4 Ce on cation sites, in a cell of 32 formula units, stress-free: the dopants' arrangement changes", "HfO2 with 4 X on cation sites, in a cell of 32 formula units, with the dopants filling adjacent cation planes in turn, normal to the polar phase's c axis, stress-free: the element X changes", "HfO2 with n Ce on cation sites, in a cell of 32 formula units, with the dopants filling adjacent cation planes in turn, normal to the polar phase's c axis, stress-free: the number n changes"], "method": "Plane-wave PAW DFT in our DFT code, with static nuclei, in a neutral periodic cell of 32 formula units, Hf28Ce4O64. Structures were searched with the learned potential PET-MAD, which also proposed the steps, and relaxed on r²SCAN+rVV10's forces at the k-point (¼, ¼, ¼). Values in r²SCAN, PBEsol and LDA are each relaxed again in that functional, on its own lattice, and HSE06's are single points on the r²SCAN+rVV10 structures. Energies, gaps and charges are taken on four k-points that include Γ, after a search for lower electronic states, which also tries spin in the main method, and in the others if the gap is narrow. A gap is between the last filled and the first empty level there, a defect's included. The smooth cutoff is centred at 570 eV, or 510 eV in HSE06. The cell's edges are free and its angles held, but for the monoclinic phase's own. The polar phase's long axis is a, its polar and spacer layers alternate along b, and its polar axis is c. Space groups are those of the pure oxides. Each phase was tested for a plateau by relaxing its atoms further, towards 0.001 eV/Å, and then its cell if they moved, and any fall of over 0.5 meV per formula unit was kept. Coordinations are Hoppe's effective ones, with their weighted bond lengths. The search for the tetragonal phase leans against forms in which Hf and Zr lose their eighth bond, and of two searches for a sevenfold phase, one that keeps it whole is preferred to one that half collapses. Two cells' levels are lined up by the mean electrostatic potential at their O atoms. There is no vibrational, surface or interface energy.", "known_errors": ["The checks against measurements give mean differences, for r²SCAN+rVV10 unless another method is named. Our marks were set beforehand. A value's is in brackets, and changes between compositions or stresses have to be within 50% of their size, with 80% going the right way.", "The polar phase's lattice constants, against measured ones of HfO2 with Ce, Y or Zr and of ZrO2: 0.6% off on 16 values (mark 1%). This met our marks.", "The HSE06 gap, against a film of Hf0.5Zr0.5O2: 6% too high on 1 value (mark 10%). This met our marks.", "The tetragonal phase's energy over the monoclinic's at 0 K, against the heats of that change in hot HfO2 and ZrO2: 28% too high on 2 values (mark 30%); the change is 98% off. This missed our marks.", "Whether the dopants with which one lab found a high remanent polarisation (Y, La, Sr, Ba, Nd, Sm and Er) favour polar over monoclinic HfO2, at 6.25%, more than those with a low one (Al, Ga, In, Mg, Co and Ni): 42 of 42 pairs go the right way. This met our marks. The order within either group wasn't tested.", "Which way HfO2's phases move with more Y, Sr, Ba, Mg or Ce, against experiment: 5 of 6 go the right way. This met our marks. The wrong one is Mg's.", "Other dopants weren't checked, nor the effects of vacancies or strain.", "VASP's r²SCAN+rVV10 differs by 6% on 23 energies (of 36 meV per formula unit on average).", "In undoped crystals, on 33 energies (of 47 meV per formula unit on average), the differences from the RPA are 6% for r²SCAN+rVV10, 33% for r²SCAN, 13% for PBEsol, 35% for LDA and 50% for HSE06.", "A doped cell's stress-free phases are searched twice, the second time harder. So a lower form may remain.", "Another quasi-random arrangement of the dopants changed 84 energies between phases by 24% on average, and 28 meV per formula unit at most."], "doubts": ["Some of these results are doubtful; see the notes after them."], "energy_over_the_polar_phase_meV_per_formula_unit": {"monoclinic (P2₁/c)": {"r²SCAN+rVV10": -13.7, "r²SCAN": -31.4, "PBEsol": -30.8, "LDA": -16.6, "HSE06": -41.4, "methods_agree_on_the_sign": "yes"}, "antipolar orthorhombic (Pbca)": {"r²SCAN+rVV10": -15.5, "r²SCAN": -11.5, "PBEsol": -12.5, "LDA": -14.4, "HSE06": -8.1, "methods_agree_on_the_sign": "yes"}, "tetragonal (P4₂/nmc)": {"r²SCAN+rVV10": 36.1, "r²SCAN": 38.9, "PBEsol": 30.6, "LDA": 23.3, "HSE06": 41.6, "methods_agree_on_the_sign": "yes"}, "non-polar orthorhombic (Pbcn)": {"r²SCAN+rVV10": 61.9, "r²SCAN": 22.1, "PBEsol": 61.0, "HSE06": 2.9, "methods_agree_on_the_sign": "yes among these, but there is no value in LDA"}}, "lowest_of_these": {"r²SCAN+rVV10": "antipolar or monoclinic (within 2 meV)", "r²SCAN": "monoclinic", "PBEsol": "monoclinic", "LDA": "monoclinic", "HSE06": "monoclinic"}, "changes": {"from": "HfO2 with Ce on 12.5% of the cation sites, stress-free", "the polar phase's own energy, in meV per formula unit": {"r²SCAN+rVV10": 2.2, "r²SCAN": 2.3, "PBEsol": 1.9, "LDA": 1.8, "HSE06": 1.4, "methods_agree_on_the_sign": "too close to tell"}, "the monoclinic (P2₁/c) phase's energy over the polar phase's, in meV per formula unit": {"r²SCAN+rVV10": -0.4, "r²SCAN": 0.5, "PBEsol": 1.2, "LDA": 1.3, "HSE06": 3.2, "methods_agree_on_the_sign": "too close to tell"}, "the antipolar orthorhombic (Pbca) phase's energy over the polar phase's, in meV per formula unit": {"r²SCAN+rVV10": -6.4, "r²SCAN": -6.2, "PBEsol": -6.2, "LDA": -6.7, "HSE06": -4.8, "methods_agree_on_the_sign": "yes"}, "the tetragonal (P4₂/nmc) phase's energy over the polar phase's, in meV per formula unit": {"r²SCAN+rVV10": -4.3, "r²SCAN": -3.6, "PBEsol": -4.4, "LDA": -6.0, "HSE06": -3.6, "methods_agree_on_the_sign": "yes", "note": "In the other case the tetragonal cell has lost many of its eighth bonds."}, "the non-polar orthorhombic (Pbcn) phase's energy over the polar phase's, in meV per formula unit": {"r²SCAN+rVV10": -1.1, "r²SCAN": -2.0, "PBEsol": -0.8, "HSE06": -3.0, "methods_agree_on_the_sign": "too close to tell among these, but there is no value in LDA", "note": "The other case's record lists a doubt on this."}, "the polar phase's gap, in eV": {"r²SCAN+rVV10": 0.02, "r²SCAN": 0.01, "PBEsol": 0.01, "LDA": 0.01, "HSE06": -0.01, "methods_agree_on_the_sign": "too close to tell"}, "the polar phase's last filled and first empty levels, in eV": {"HSE06": [0.01, 0.01]}}, "phases": {"polar orthorhombic (Pca2₁)": {"search": "PET-MAD relaxed 51 starts, of which 51 kept this phase, and r²SCAN+rVV10 refined 2.", "r²SCAN+rVV10": {"a_b_c_A": [5.27, 5.077, 5.102], "volume_per_cation_site_A3": 34.13, "by_element": {"Ce": {"coordination": 6.8, "bond_A": 2.264, "bader_charge_e": 2.41}, "Hf": {"coordination": 6.8, "bond_A": 2.136, "bader_charge_e": 2.73}, "O": {"coordination": 3.4, "bond_A": 2.147, "bader_charge_e": -1.35}}, "mean_anion_shifts_from_fluorite_A": {"tetragonal_along_a": 0.34, "polar_along_c": 0.267, "antipolar_along_c": 0.272}, "rms_shift_from_the_pure_phase_A": 0.1}, "r²SCAN": {"a_b_c_A": [5.288, 5.089, 5.118]}, "PBEsol": {"a_b_c_A": [5.264, 5.076, 5.099]}, "LDA": {"a_b_c_A": [5.216, 5.038, 5.056]}, "gap_eV": {"r²SCAN+rVV10": 2.32, "r²SCAN": 2.27, "PBEsol": 2.03, "LDA": 2.09, "HSE06": 3.88}}, "monoclinic (P2₁/c)": {"search": "PET-MAD relaxed 51 starts, of which 51 kept this phase, and r²SCAN+rVV10 refined 2.", "r²SCAN+rVV10": {"a_b_c_A": [5.301, 5.14, 5.241], "angles_deg": [90.0, 90.0, 98.9], "volume_per_cation_site_A3": 35.27, "by_element": {"Ce": {"coordination": 6.7, "bond_A": 2.255, "bader_charge_e": 2.4}, "Hf": {"coordination": 6.7, "bond_A": 2.132, "bader_charge_e": 2.72}, "O": {"coordination": 3.4, "bond_A": 2.145, "bader_charge_e": -1.34}}}, "r²SCAN": {"a_b_c_A": [5.352, 5.17, 5.23], "angles_deg": [90.0, 90.0, 99.1]}, "PBEsol": {"a_b_c_A": [5.321, 5.151, 5.225], "angles_deg": [90.0, 90.0, 99.3]}, "LDA": {"a_b_c_A": [5.256, 5.101, 5.195], "angles_deg": [90.0, 90.0, 99.2]}, "gap_eV": {"r²SCAN+rVV10": 2.34, "r²SCAN": 2.29, "PBEsol": 2.06, "LDA": 2.11, "HSE06": 3.91}, "last_filled_and_first_empty_levels'_shifts_from_the_polar_phase_eV": {"HSE06": [-0.03, -0.01]}}, "antipolar orthorhombic (Pbca)": {"search": "PET-MAD relaxed 51 starts, of which 51 kept this phase, and r²SCAN+rVV10 refined 2.", "r²SCAN+rVV10": {"a_b_c_A": [5.256, 5.054, 5.103], "volume_per_cation_site_A3": 33.89, "by_element": {"Ce": {"coordination": 6.8, "bond_A": 2.266, "bader_charge_e": 2.41}, "Hf": {"coordination": 6.8, "bond_A": 2.139, "bader_charge_e": 2.73}, "O": {"coordination": 3.4, "bond_A": 2.148, "bader_charge_e": -1.34}}}, "r²SCAN": {"a_b_c_A": [5.266, 5.069, 5.119]}, "PBEsol": {"a_b_c_A": [5.252, 5.053, 5.1]}, "LDA": {"a_b_c_A": [5.209, 5.013, 5.056]}, "gap_eV": {"r²SCAN+rVV10": 2.41, "r²SCAN": 2.36, "PBEsol": 2.13, "LDA": 2.2, "HSE06": 3.99}, "last_filled_and_first_empty_levels'_shifts_from_the_polar_phase_eV": {"HSE06": [-0.11, -0.01]}}, "tetragonal (P4₂/nmc)": {"search": "PET-MAD relaxed 51 starts, of which 50 kept this phase, and r²SCAN+rVV10 refined 6.", "r²SCAN+rVV10": {"a_b_c_A": [5.16, 5.123, 5.136], "volume_per_cation_site_A3": 33.95, "by_element": {"Ce": {"coordination": 7.7, "bond_A": 2.311, "bader_charge_e": 2.41}, "Hf": {"coordination": 6.7, "bond_A": 2.137, "bader_charge_e": 2.73}, "O": {"coordination": 3.4, "bond_A": 2.155, "bader_charge_e": -1.35}}, "rms_shift_from_the_pure_phase_A": 0.36, "share_of_Hf_and_Zr_with_eight_bonds_of_those_that_vacancies_allow": 0.36}, "r²SCAN": {"a_b_c_A": [5.176, 5.135, 5.149]}, "PBEsol": {"a_b_c_A": [5.154, 5.119, 5.131]}, "LDA": {"a_b_c_A": [5.108, 5.077, 5.089]}, "gap_eV": {"r²SCAN+rVV10": 2.27, "r²SCAN": 2.24, "PBEsol": 2.01, "LDA": 2.06, "HSE06": 3.78}, "last_filled_and_first_empty_levels'_shifts_from_the_polar_phase_eV": {"HSE06": [-0.09, -0.19]}}, "non-polar orthorhombic (Pbcn)": {"search": "PET-MAD relaxed 51 starts, of which 50 kept this phase, and r²SCAN+rVV10 refined 2.", "r²SCAN+rVV10": {"a_b_c_A": [5.665, 5.0, 5.222], "volume_per_cation_site_A3": 36.98, "by_element": {"Ce": {"coordination": 5.9, "bond_A": 2.242, "bader_charge_e": 2.44}, "Hf": {"coordination": 5.8, "bond_A": 2.084, "bader_charge_e": 2.74}, "O": {"coordination": 2.9, "bond_A": 2.097, "bader_charge_e": -1.35}}}, "r²SCAN": {"a_b_c_A": [5.723, 4.989, 5.253]}, "PBEsol": {"a_b_c_A": [5.681, 4.992, 5.224]}, "gap_eV": {"r²SCAN+rVV10": 2.44, "r²SCAN": 2.41, "PBEsol": 2.18, "HSE06": 4.08}, "last_filled_and_first_empty_levels'_shifts_from_the_polar_phase_eV": {"HSE06": [-0.3, -0.1]}}}, "r²SCAN+rVV10_structure_of_the_polar_phase": {"cell_A": [[10.54, 0.0, 0.0], [0.0, 10.155, 0.0], [0.0, 0.0, 10.204]], "fractional_positions": {"Ce": "0.0129 0.0041 0.0032; 0.5027 0.4994 0.0037; 0.7605 0.2504 0.0065; 0.7571 0.7437 0.0018", "Hf": "0.0176 0.0073 0.5010; 0.9902 0.2452 0.2566; 0.9852 0.2423 0.7485; 0.0192 0.5112 0.9977; 0.0194 0.5082 0.5006; 0.9870 0.7382 0.2541; 0.9850 0.7376 0.7448; 0.2371 0.0084 0.2537; 0.2344 0.0087 0.7454; 0.2649 0.2382 0.9957; 0.2664 0.2422 0.4993; 0.2343 0.5097 0.2487; 0.2337 0.5081 0.7486; 0.2662 0.7443 0.9993; 0.2684 0.7417 0.5003; 0.5126 0.0086 0.9965; 0.5181 0.0080 0.4998; 0.4834 0.2370 0.2509; 0.4836 0.2387 0.7413; 0.5159 0.5082 0.5003; 0.4839 0.7436 0.2525; 0.4833 0.7430 0.7469; 0.7348 0.0089 0.2544; 0.7344 0.0112 0.7454; 0.7698 0.2420 0.5007; 0.7361 0.5084 0.2585; 0.7347 0.5110 0.7426; 0.7674 0.7424 0.5007", "O": "0.1395 0.1484 0.1313; 0.1190 0.1428 0.3781; 0.1345 0.1443 0.6235; 0.1244 0.1522 0.8702; 0.0745 0.4090 0.1782; 0.1844 0.4074 0.4249; 0.0684 0.4110 0.6779; 0.1895 0.4136 0.9298; 0.1336 0.6466 0.1243; 0.1197 0.6431 0.3756; 0.1361 0.6436 0.6234; 0.1158 0.6446 0.8731; 0.0778 0.9047 0.1927; 0.1874 0.9106 0.4344; 0.0667 0.9097 0.6803; 0.1898 0.9071 0.9220; 0.3828 0.1078 0.1235; 0.3686 0.1068 0.3748; 0.3841 0.1054 0.6212; 0.3647 0.0982 0.8726; 0.3318 0.3525 0.1669; 0.4339 0.3409 0.4257; 0.3165 0.3414 0.6741; 0.4292 0.3261 0.9164; 0.3755 0.6159 0.1312; 0.3675 0.6056 0.3765; 0.3853 0.6060 0.6244; 0.3578 0.6150 0.8694; 0.3238 0.8481 0.1763; 0.4346 0.8422 0.4272; 0.3186 0.8420 0.6754; 0.4385 0.8371 0.9293; 0.6259 0.1314 0.1296; 0.6182 0.1437 0.3755; 0.6356 0.1441 0.6210; 0.6070 0.1412 0.8673; 0.5877 0.3889 0.1788; 0.6859 0.4113 0.4346; 0.5663 0.4081 0.6759; 0.6837 0.4180 0.9164; 0.6271 0.6340 0.1367; 0.6171 0.6443 0.3777; 0.6340 0.6446 0.6212; 0.6137 0.6453 0.8644; 0.5786 0.8968 0.1707; 0.6839 0.9088 0.4282; 0.5674 0.9098 0.6752; 0.6846 0.9244 0.9239; 0.8819 0.1120 0.1375; 0.8686 0.1054 0.3788; 0.8857 0.1067 0.6232; 0.8665 0.1086 0.8661; 0.8304 0.3476 0.1968; 0.9385 0.3392 0.4362; 0.8183 0.3405 0.6790; 0.9435 0.3416 0.9279; 0.8867 0.6027 0.1287; 0.8692 0.6067 0.3765; 0.8847 0.6062 0.6203; 0.8728 0.5950 0.8673; 0.8326 0.8500 0.1854; 0.9366 0.8380 0.4344; 0.8158 0.8396 0.6791; 0.9361 0.8310 0.9187"}}, "notes_on_the_results": {"doubts": ["The cell that is listed as tetragonal is so only on average. It has distorted with the cell's own period, and only 36% of the Hf and Zr that could have eight bonds keep them. An undistorted tetragonal phase would lie higher.", "In LDA, the Pbcn phase relaxed to a structure nearer to the tetragonal phase. It ended 0.11 Å rms from the pure tetragonal phase, with 0 atoms over 0.7 Å from its sites, and 9% of the way to the polar phase."]}, "run_times": ["one phase's search with PET-MAD, and its r²SCAN+rVV10 relaxations in our DFT code, 10 runs (96 atoms): 156 to 927 s each on 8 vCPUs (AMD EPYC, Intel Xeon).", "tighter r²SCAN+rVV10 relaxations of the phases in our DFT code, 5 runs (96 atoms): 85 to 214 s each on 8 vCPUs (AMD EPYC, Intel Xeon).", "r²SCAN+rVV10 single points in our DFT code, with a search for lower electronic states and Bader charges (96 atoms): 2,605 s on 8 vCPUs (AMD EPYC).", "the phases, bands and saddle relaxed again in r²SCAN, in our DFT code, with steps from PET-MAD (96 atoms): 2,783 s on 8 vCPUs (AMD EPYC).", "tighter r²SCAN relaxations of the phases in our DFT code (96 atoms): 266 s on 8 vCPUs (AMD EPYC).", "r²SCAN single points in our DFT code, with a search for lower electronic states (96 atoms): 1,147 s on 8 vCPUs (Intel Xeon).", "the phases, bands and saddle relaxed again in PBEsol, in our DFT code, with steps from PET-MAD (96 atoms): 2,216 s on 8 vCPUs (AMD EPYC).", "tighter PBEsol relaxations of the phases in our DFT code (96 atoms): 281 s on 8 vCPUs (Intel Xeon).", "PBEsol single points in our DFT code, with a search for lower electronic states (96 atoms): 751 s on 8 vCPUs (Intel Xeon).", "the phases, bands and saddle relaxed again in LDA, in our DFT code, with steps from PET-MAD (96 atoms): 2,763 s on 8 vCPUs (AMD EPYC).", "tighter LDA relaxations of the phases in our DFT code (96 atoms): 149 s on 8 vCPUs (AMD EPYC).", "LDA single points in our DFT code, with a search for lower electronic states (96 atoms): 662 s on 8 vCPUs (AMD EPYC).", "HSE06 single points in our DFT code, with a search for lower electronic states (96 atoms): 5,834 s on 16 vCPUs (AMD EPYC).", "r²SCAN+rVV10 single points in our DFT code, with a search for lower electronic states (96 atoms): 365 s on 8 vCPUs (AMD EPYC).", "HSE06 single points in our DFT code, with a search for lower electronic states (96 atoms): 118 s on one H100."]}